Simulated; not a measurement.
{"formula": "NiIrPt2", "space_group": "R3m", "property": "magnetic ordering temperature, exchange couplings and magnons", "method": {"name": "r²SCAN linear response, with a classical Monte Carlo", "program": "The DFT code and UppASD 6.0.2"}, "notes": ["The spins are turned slightly, with all the electrons free to relax, and the energy is mapped on E = −Σ J e·e over pairs of unit vectors, so a positive J favours parallel spins.", "The Curie–Weiss temperature is much rougher than an ordering temperature, and can have the wrong sign where couplings compete.", "A coupling's neighbours are the number of such pairs that an atom of its first site has, on average.", "An element's sites are numbered as they come in the structure.", "The values leave out spin–orbit coupling.", "The remaining notes are on the crystal's structure and ground state.", "r²SCAN can give a metal moments that are too large, or that the real one lacks, and can choose the wrong order."], "caution": "Some of these results are doubtful; see the notes after them.", "structure": {"cell": {"a": 2.721, "c": 26.308}, "sites": [["Ni", "3a", 0, 0, 0], ["Ir", "3a", 0, 0, 0.2576], ["Pt", "3a", 0, 0, 0.5035], ["Pt", "3a", 0, 0, 0.7457]], "relaxed_in": "r²SCAN", "starting_structure": "a calculated one from the Alexandria database"}, "values": {"neel_temperature_K": 163, "mean_field_temperature_K": 232, "curie_weiss_temperature_K": 174, "model_keeps_the_order": true, "magnon_bandwidth_meV": 190, "fastest_magnon_speed_km_per_s": 21, "mean_spins_with_what_they_induce_μB": {"Ni": 0.92}, "chief_couplings": [{"pair": "Ni–Ni", "distance_Å": 2.72, "neighbours": 6, "spins": "parallel", "J_meV": 9.0}, {"pair": "Ni–Ni", "distance_Å": 4.71, "neighbours": 6, "spins": "parallel", "J_meV": -0.43}, {"pair": "Ni–Ni", "distance_Å": 9.32, "neighbours": 6, "spins": "opposed", "J_meV": 0.8}, {"pair": "Ni–Ni", "distance_Å": 9.7, "neighbours": 12, "spins": "opposed", "J_meV": -1.7}, {"pair": "Ni–Ni", "distance_Å": 10.79, "neighbours": 6, "spins": "opposed", "J_meV": 1.4}]}, "ground_state": {"method": "r²SCAN", "program": "dft", "energy_above_hull_meV_per_atom": 83, "magnetic_order": "antiferromagnetic"}, "notes_on_the_results": {"notes": ["In this calculation it is a metal. The moments on Pt1 (0.16 μB) and Pt2 (0.22 μB) count as induced, and not as spins. Induced moments are by Hirshfeld's partitioning.", "All of one atom's couplings add up to: Ni +59.9 meV. In such a sum each counts as positive where it favours this order. The model fades them out between 12 and 24 Å, and each sum is of the faded ones, though the chief couplings are given whole. In the model, parallel spins lie 7.4 meV per spin above this order, with the structure held.", "In the model this order is stable against every small turn, so no spiral, canting or other order lies lower.", "Moments this small change their size as they turn, which the model leaves out, so the temperatures may be wrong by a factor of two or more.", "The magnons are from linear spin-wave theory without anisotropy. The long waves' speed in the slowest direction couldn't be settled. The higher magnons would be broadened by the electrons' spin flips. The model holds these small moments at a fixed size, so its magnons may be far off.", "The response is on a k-mesh of 841 points, with a smearing of 0.1 eV.", "A metal's distant couplings converge slowly. In our test on 142 metals of up to 16 atoms, by the force theorem, a k-mesh 1.5 times as fine, with the couplings faded out by 36 Å, changed the mean-field temperature by a median 1%. It changed those stiffnesses and magnon speeds that we would give as values by a median 3%, and one in ten by over 14%, and it reversed the order's stability against small turns in 9 of the metals."]}, "run_times": {"this_property": ["r²SCAN single point (8 atoms, 169 k-points, spin-polarised, light settings): 5 s on 4 vCPUs (AMD EPYC).", "r²SCAN single point with exchange couplings (8 atoms, 841 k-points, spin-polarised): 11 min on 8 vCPUs (Intel Xeon).", "UppASD, classical Heisenberg Monte Carlo temperature scan with the model's ground state and spin waves (2 spins and 1,032 couplings per cell, supercells of some thousands of spins): 6.6 min on 2 vCPUs (AMD EPYC).", "Together these used 1.7 vCPU-hours."]}}